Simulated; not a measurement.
{"formula": "Ba7EuIr2O12", "space_group": "R32", "property": "orbital make-up of the electronic states", "method": {"name": "r²SCAN, with Löwdin's projections of the states", "program": "our DFT code", "known_error": "In our tests on 61 crystals, our DFT code and VASP agreed within 0.05 eV on a centre and 1 point on a share nine times in ten, but another choice of orbitals often changes a share by 10 to 60% of itself, and typically moves a centre by 0.1 eV, or by 0.3 for an early metal's d and 0.7 for a metal's p."}, "notes": ["Our DFT code projects the states on free atoms' orbitals, made orthogonal by Löwdin's method, and our own script averages over energy, so counts and shares are approximate.", "A shell's centre is the mean energy of the middle 80% of its filled states, over all its element's atoms, and its marks are the means around their 10% and 90% points. Its count includes its share of the bonds, so a formally empty shell has one too.", "What a shell has below the lowest energy that is counted, as in the 2s bands of N, O and F, is left out, so its count can be short.", "Energies are from the valence-band top, and states are counted down to −12 eV, or −17 for Ba 5p. A shell may have gaps between its marks, so its centre is a mean and needn't be a level. Weight in a distant band can pull a mark far out, and the centre too.", "The shares of the highest filled and the lowest empty state are means over any states that are degenerate with them. Those within 0.3 eV can differ, since a flatter band nearby can outweigh that state.", "The rest of the states lies in shells that aren't named, such as most elements' outer s, or in no orbital, as between the atoms. Most metals' empty p shells aren't projected on, so their neighbours' counts and shares take in part of that weight.", "The empty d shell of Ba is projected on for the shares, and not for the counts.", "The d shells of Ba and Eu are wide enough to take in part of the neighbours' states, so their weight in the filled states can be too high.", "The remaining notes are on the crystal's structure and ground state.", "r²SCAN puts Eu's filled 4f levels too high, which narrows the gap of a compound of divalent Eu or closes it, and its volume can be 5% too small. It also binds trivalent Eu too weakly, by about 0.6 eV for each Eu atom beyond its usual error, in our test against measurement.", "The ground state's band edges weren't searched for again with spin–orbit coupling, so its gap with that may be too wide. The ground state's two gaps alone don't show whether spin–orbit coupling has inverted the bands.", "Beside the open 4f shell of trivalent Ce, Eu or Yb, the gap in r²SCAN usually opens at the 4f levels, and was 4 to 8 times too narrow in our tests on five oxides.", "The magnetic orders were compared without spin–orbit coupling, which is strong on Ir, and can change which is lowest.", "r²SCAN can choose the wrong magnetic order, or give one to a crystal that really has none."], "caution": "The crystal's structure or ground state is in some doubt; see the notes after the results.", "values": {"filled_shells": {"Ba 5p": {"electrons_per_atom": 5.8, "centre_eV": -12.24, "lower_mark_eV": -12.7, "upper_mark_eV": -10.9}, "Eu 5d": {"electrons_per_atom": 1.1, "centre_eV": -3.59, "lower_mark_eV": -5.4, "upper_mark_eV": -1.3}, "Eu 4f": {"electrons_per_atom": 6.4, "centre_eV": -0.7, "lower_mark_eV": -1.7, "upper_mark_eV": -0.4}, "Ir 5d": {"electrons_per_atom": 6.9, "centre_eV": -3.04, "lower_mark_eV": -5.5, "upper_mark_eV": -0.2}, "O 2p": {"electrons_per_atom": 5.1, "centre_eV": -3.15, "lower_mark_eV": -5.2, "upper_mark_eV": -1.5}}, "shares_within_0.3_eV_of_the_valence_band_top_percent": {"Ir 5d": 55, "O 2p": 35, "Ba 5d": 5, "Eu 4f": 2, "Eu 5d": 1, "the rest": 3}, "shares_within_0.3_eV_of_the_conduction_band_bottom_percent": {"Ir 5d": 39, "Eu 4f": 29, "O 2p": 26, "Ba 5d": 3, "the rest": 2}, "shares_of_the_highest_filled_state_percent": {"Ir 5d": 56, "O 2p": 39, "Ba 5d": 2, "the rest": 3}, "shares_of_the_lowest_empty_state_percent": {"Ir 5d": 57, "O 2p": 34, "Ba 5d": 5, "Eu 5d": 1, "the rest": 3}}, "structure": {"cell": {"a": 10.293, "c": 12.206}, "sites": [["Ba", "3a", 0, 0, 0], ["Ba", "9d", 0.3649, 0, 0], ["Ba", "9e", 0.6333, 0, 0.5], ["Eu", "3b", 0, 0, 0.5], ["Ir", "6c", 0, 0, 0.2598], ["O", "18f", 0.0207, 0.1737, 0.1602], ["O", "18f", 0.0201, 0.8473, 0.6384]], "relaxed_in": "r²SCAN", "starting_structure": "a guess, made by putting other elements into another crystal's structure, and relaxing or resizing it with learned potentials"}, "ground_state": {"method": "r²SCAN", "program": "our DFT code", "energy_above_hull_meV_per_atom": 8, "magnetic_order": "antiferromagnetic"}, "notes_on_the_results": {"notes": ["The highest energy at which Ba 5p holds most of the states is −11.25 eV, and the next band begins 5.35 eV above that.", "These states are calculated without spin–orbit coupling, which would split Ba 5p, Eu 4f and Ir 5d, and could mix or swap the make-up of the band edges.", "The remaining notes are on the crystal's structure and ground state.", "Its Eu has a moment of about 6 μB, which marks it as trivalent, or nearly so. The real trivalent ion has no moment in its ground state, since its orbital moment, which is left out here, cancels its spin. r²SCAN also puts its one empty majority-spin 4f level at or just above the Fermi level, which closes any real gap or makes it far too narrow.", "In its magnetic order, a distortion shifts atoms by up to 0.06 Å, which is averaged out in the structure that is given."]}, "run_times": {"this_property": ["Our DFT code, r²SCAN single point with density of states, 2 runs (88 atoms, 36 k-points, 160-point k-mesh for the density of states, spin-polarised): 2.3 to 4.2 h each on 16 vCPUs.", "Of these, the runs added for the analysis of the shells (methods run: r²SCAN) used 36 vCPU-hours.", "Of these, the runs added for the analysis of the band edges (methods run: r²SCAN) used 68 vCPU-hours.", "A calculation may also rest on runs that weren't added for it."]}}